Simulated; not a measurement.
{"fragment": "SiCl4", "formula": "SiCl4", "face": "hexagonal MoSi₂(10-11)", "about": "Part of a network of reactions for the thermal atomic layer deposition of MoSi2 on itself. The slab was cut from the crystal at rev-vdW-DF2's lattice (a = 4.612, c = 6.600 Å), and is 6.8 Å thick, with its lowest 45% of atoms held and Si outermost. In rev-vdW-DF2 it had the lowest surface energy, by only 0.7%, of 24 endings of 6 low-index faces that aren't polar, each in its smallest cell, at chemical potentials midway between those of the film's equilibria with its two neighbouring solids. In rev-vdW-DF2's tests of this slab with Cl, CO and an adatom, a finer k-mesh than the energies' moved an energy of adsorption by up to 0.02 eV (1.5%), a wider cell (where the site was the same) by 0.02 eV (1.3%), and more held layers by 0.03 eV (2.0%), where the percentages are of those energies' mean size. The solid MoSi2 of a cycle's reactions is the usual form, against which this one's static energy is +0.028 eV an atom in rev-vdW-DF2. The film is taken to be this form of the crystal, though it may grow in another, or be amorphous.", "method": "Plane-wave PAW DFT. rev-vdW-DF2 made the structures and vibrations, from starts that learned potentials proposed, and r²SCAN+rVV10, optB88-vdW and RPBE are single points on those structures. optB88-vdW is close kin to rev-vdW-DF2, so their agreement shows little, and RPBE has no dispersion, so it binds large fragments too weakly. A star marks what is adsorbed. Each fragment is alone in its cell on a clean face, where a film that grows is crowded and rough. Energies are electronic, with no zero-point energy unless they say so. The slab is Mo18Si42, with its lowest 27 atoms held, in a cell of 1.07 nm² by 25 Å, with a dipole correction. Its k-mesh is 2×2 shifted for structures and 3×3 for energies, which are extrapolated from a Gaussian smearing of 0.2 eV. Each energy had a search for lower electronic states. rev-vdW-DF2's also tested for a magnet, and the other methods have spin only where it found one. Free molecules and solids were relaxed in rev-vdW-DF2 too, in cells and meshes of their own, and each method has one cutoff for them and the slab. Atoms count as bonded within 1.22 times the sum of their covalent radii plus 0.1 Å, and hollows of different stacking aren't told apart. Wavenumbers are with the slab held still, so by the reduced mass the stretch of a bond to one of its atoms is too low, by up to about half where that atom is much the lighter.", "search": "The learned potential PET-MAD relaxed 112 starts, which were made by bringing the free molecule down onto the face, so a form that lies behind a barrier isn't among them. It then tried 96 changes to the lowest. Another learned potential relaxed 144 more starts. DFT relaxed 5 of the proposed structures.", "known_errors": ["Against 9 binding energies of H, O and small molecules on Ru, Rh and Ir, derived from measurements, the mean absolute error was 0.33 eV (29% of the mean size) in rev-vdW-DF2, 0.49 (43%) in r²SCAN+rVV10, 0.33 (29%) in optB88-vdW and 0.29 (25%) in RPBE. In rev-vdW-DF2, all of them were too strong. RPBE's error is mostly that of NH₃ and two alkanes, which it binds too weakly or not at all. In rev-vdW-DF2, 7 differences between them of over 0.2 eV (0.61 on average) were 25% off, and 100% had the right sign. So rev-vdW-DF2 missed our pass mark (0.2 eV and 25%, with differences under 50% off and 85% right in sign). Trends between faces are barely tested. No measured case had a halogen, a precursor or a large ligand, or was on Mo or a compound.", "A random 75 early fragments were searched again, about three times as hard and from another seed. In rev-vdW-DF2 that found a state over 0.1 eV lower (3% of a mean formation energy) in 6 of them, by at most 0.8 eV. The larger ones among them had had about 50 to 65 starts on PET-MAD, where later ones have 112."], "adsorption_energy_eV": {"reaction": "SiCl4(g) → SiCl4*", "rev-vdW-DF2": -0.42, "r²SCAN+rVV10": -0.43, "optB88-vdW": -0.54, "RPBE": 0.22, "range": "0.76 eV, 189% of their mean size (0.12 eV without RPBE)", "signs": "differ, but only by RPBE's"}, "formation_energy_eV": {"reaction": "4 HCl(g) + SiH4(g) → SiCl4* + 4 H2(g)", "rev-vdW-DF2": -3.58, "r²SCAN+rVV10": -3.76, "optB88-vdW": -3.8, "RPBE": -2.53, "range": "1.27 eV, 37% of their mean size (0.22 eV without RPBE)", "signs": "agree"}, "desorption": {"about": "Whole, by detailed balance with an ideal gas, assuming that every collision sticks with no barrier, on 15 sites a nm². It may react sooner. The adsorbate's atoms vibrate harmonically on a rigid slab, with imaginary modes and those under 50 cm⁻¹ raised to that, which understates the entropy of what is loosely bound.", "°C": [200, 300, 400], "rev-vdW-DF2_zero_point_change_on_adsorbing_eV": 0.02, "free_energy_of_adsorption_at_10_Pa_eV": {"rev-vdW-DF2": [0.75, 0.98, 1.21], "r²SCAN+rVV10": [0.74, 0.97, 1.2], "optB88-vdW": [0.64, 0.87, 1.09]}, "log10_rate_constant_per_s": {"rev-vdW-DF2": [11.8, 12.4, 12.7], "r²SCAN+rVV10": [11.7, 12.3, 12.7], "optB88-vdW": [10.6, 11.4, 11.9], "range": [1.2, 1.0, 0.8]}, "unbound_at_this_structure_or_too_weakly_bound_for_a_rate_in": ["RPBE"]}, "in_rev-vdW-DF2": {"bonded": "no bond to the slab", "bonds_to_the_slab_Å": "none, and the nearest contact is 3.51 Å", "own_bonds_Å": {"Cl1–Si2": 2.03, "Si2–Cl3": 2.03, "Si2–Cl4": 2.04, "Si2–Cl5": 2.04}, "bader_charge_e": -0.04, "bader_charges_e": {"Cl1": -0.73, "Si2": 2.86, "Cl3": -0.71, "Cl4": -0.73, "Cl5": -0.73}, "work_function_eV": {"clean": 5.07, "with_it": 4.94}, "largest_move_of_a_slab_atom_Å": 0.01, "wavenumbers_cm-1": "11 13 22 29 34 37 138 140 205 207 207 394 572 583 595", "structure_Å": "Cl1 0.00 0.00 3.30; Si2 1.49 -1.35 3.63; Cl3 1.73 -1.63 5.63; Cl4 3.23 -0.64 2.84; Cl5 1.02 -3.12 2.75"}, "run_times": ["a search for a fragment's poses with the learned potential PET-MAD (65 atoms): 369 s on 16 vCPUs (AMD EPYC).", "relaxations with a learned potential, and not DFT (65 atoms): 10 s on one shared H100.", "rev-vdW-DF2 relaxation of a slab, 6 runs (60 to 65 atoms): 35 to 192 s each on 16 vCPUs (AMD EPYC, Intel Xeon).", "rev-vdW-DF2 single point on a slab, with a search for lower electronic states, 3 runs (60 to 65 atoms): 21 to 362 s each on 16 vCPUs (AMD EPYC, Intel Xeon).", "r²SCAN+rVV10 single point on a slab, with a search for lower electronic states, 2 runs (60 to 65 atoms): 94 to 164 s each on 16 vCPUs (AMD EPYC, Intel Xeon).", "optB88-vdW single point on a slab, with a search for lower electronic states, 2 runs (60 to 65 atoms): 30 to 38 s each on 16 vCPUs (Intel Xeon).", "RPBE single point on a slab, with a search for lower electronic states, 2 runs (60 to 65 atoms): 14 to 33 s each on 16 vCPUs (AMD EPYC, Intel Xeon).", "rev-vdW-DF2 force constants of an adsorbate by finite differences in the DFT code (65 atoms): 271 s on 16 vCPUs (AMD EPYC)."]}